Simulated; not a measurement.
{"formula": "BaMg3TiN4", "space_group": "Cm", "property": "point defect", "of": {"defect": "Nb on Ti's site"}, "method": {"name": "HSE06 supercell at one k-point, with the atoms held where r²SCAN left them after a search in PBEsol, and corrected for its size", "program": "VASP 6.6.1, with our DFT code for the band gap and the permittivities, and pydefect 0.10.1 for the correction"}, "notes": ["Charges from +1 to −1 were calculated, in a supercell of 72 atoms whose images lie 11.0 Å apart. There, at one mean-value k-point, away from Γ, VASP relaxed eleven defect structures with PBEsol, and then, with r²SCAN, the best at each charge that the defect held. A relaxation stops, often at its first step in the second functional, once it is predicted to gain under 4 meV more in the first or 8 meV in the second, and that gain is counted. One that runs out of steps may have up to 50 meV left. The size correction (after Kumagai and Oba) uses a static permittivity of 14.8 to 17.2 by axis.", "VASP then ran HSE06 on four of the defect's structures and on the perfect cell, with the atoms held. Those are the states that were stable in r²SCAN or might become so, with any other spin that lay lowest in PBEsol but that neither of the two could hold, and the hybrid hasn't tested any other charge. The valence-band top is the perfect cell's highest level, moved by r²SCAN's step from its k-point to the true top, and the gap of 3.3 eV is HSE06's by our DFT code.", "Where Nb has a partly filled d or f shell, its levels are less sure, since its structures and spins come from semilocal functionals, and a hybrid too can misplace such a shell.", "Each charge's spin was chosen at a k-point that splits degenerate levels, and in PBEsol unless another came close there, so a higher one may be the true one. Only the nearest neighbours are listed, so longer bonds may be left out.", "The remaining notes are on the crystal's structure and ground state.", "The gap in r²SCAN is typically 20 to 30% too narrow, by our tests."], "caution": "Some of these results are doubtful; see the notes after them.", "structure": {"cell": {"a": 11.807, "b": 3.516, "c": 8.434, "beta": 134.28}, "sites": [["Ba", "2a", 0, 0, 0], ["Mg", "2a", 0.1848, 0, 0.5553], ["Mg", "2a", 0.3748, 0, 0.1948], ["Mg", "2a", 0.651, 0, 0.8303], ["Ti", "2a", 0.8204, 0, 0.4572], ["N", "2a", 0.2541, 0, 0.8546], ["N", "2a", 0.4044, 0, 0.6183], ["N", "2a", 0.62, 0, 0.3696], ["N", "2a", 0.7781, 0, 0.1967]], "relaxed_in": "r²SCAN", "starting_structure": "a calculated one, made by putting other elements into a structure from the Materials Project or the Crystallography Open Database and relaxing it with the learned potential PET-OMat"}, "values": {"host_band_gap_eV": 3.33, "stable_charges": [1, 0, -1], "transition_levels": [{"charges": "+1/0", "above_valence_band_eV": 2.9, "below_conduction_band_eV": 0.43}, {"charges": "0/-1", "above_valence_band_eV": 3.31, "below_conduction_band_eV": 0.02}]}, "ground_state": {"method": "r²SCAN", "program": "our DFT code", "energy_above_hull_meV_per_atom": 0, "magnetic_order": "none"}, "notes_on_the_results": {"notes": ["As the Fermi level rises through the gap, the defect's charge goes from +1 to 0, then −1. (+1/0) lies 2.90 eV above the valence-band top and 0.43 eV below the conduction-band bottom. (0/−1) lies 3.31 eV above the valence-band top and 0.02 eV below the conduction-band bottom.", "Counting from the valence-band top, the study from r²SCAN's energies, in the same gap, has (+1/0) at 2.72 eV; (0/−1) unsettled at 3.25 eV. That study's energy at a charge of 0 isn't plain r²SCAN's, whose self-interaction tends to spread a carrier. The trapped electron's energy is taken from its orbital, as calculated in the same structure without that carrier.", "At a charge of +1, it has 4 N at 1.93 to 2.02 Å, where Ti had 4 N at 1.88 to 2.01 Å. At a charge of 0, with one unpaired electron and 67% of the atoms' spin on one Nb, it has 4 N at 1.96 to 2.12 Å, where Ti had 4 N at 1.88 to 2.01 Å. At a charge of −1, with two unpaired electrons and 54% of the atoms' spin on one Nb, it has 4 N at 1.99 to 2.09 Å, where Ti had 4 N at 1.88 to 2.01 Å.", "With self-interaction taken out, the study in r²SCAN traps an electron 0.61 eV from the conduction-band bottom, at a charge of 0. Methods can differ by half an eV or more on such a carrier, even on one structure.", "In r²SCAN another spin lay about as low at a charge of −1. The hybrid may not have been run with that spin, so such a charge may be more stable than it seems here.", "The level (0/−1) lies so near the conduction-band bottom that the charge −1 may not be stable. HSE06 often makes so wide a gap too narrow, by a few tenths of an eV or, in the widest, by over 2 eV, so levels may lie further from one edge or both than is given, and one just inside the true gap may be missed."], "on_the_method": {"known_error": "Twenty donors' levels were 0.13 eV from measured ones on average, but the eight deeper than 0.1 eV were 0.3 off and the worst 1.2."}}, "run_times": {"this_property": ["Our DFT code, r²SCAN single point (9 atoms, 81 k-points): 16 s on 4 vCPUs (Intel Xeon).", "Our DFT code, HSE06 single point with band energies (9 atoms, 81 k-points, bands at 8 k-points): 83 s on 16 vCPUs (AMD EPYC).", "Our DFT code, r²SCAN single point with band energies (9 atoms, 192 k-points, bands at 4 k-points): 18 s on 4 vCPUs (Intel Xeon).", "Our DFT code, r²SCAN DFPT Γ-point phonons, permittivity and Born charges with their ground state (9 atoms, 144 k-points, further k-points of its own for the field's response): 22 s on 16 vCPUs (AMD EPYC).", "pydefect, finite-size charge corrections, 22 runs: 1 to 3 s each on 4 vCPUs (AMD EPYC), summing to 42 s.", "Its runs, timed or not, include those on the perfect crystal, and the semilocal search for the defect's structures."]}}